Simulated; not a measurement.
{"material": "amorphous SiO₂/largely crystalline HfO₂ with an oxide layer of La, at 3.6×10¹⁴ cations/cm²", "family": "thinner and thicker dipole layers between amorphous silica and largely crystalline hafnia", "design": {"dopant": "La", "codopant": null, "share": 50, "cations": 4}, "added_cations_1e14_per_cm2": {"La": 3.63}, "method": "Learned potentials made this structure. NEP89 quenched the two films, and PET-MAD relaxed them, and then, with every mass set to 25 u, melted the middle of the stack at 5000 K, held it at 3200 K for 4.5 ps, cooled it to 1400 K in 9 ps and then to 100 K, and relaxed it. r²SCAN at 500 eV (PAW, Γ point, dipole correction) then relaxed it for up to 12 steps, towards 0.12 eV/Å. Atoms tagged 0 stayed where the potentials put them, and those tagged 2 moved as one body. The undoped stacks' and crystalline oxides' values were calculated beforehand in the DFT code, with the same PAW files. A threshold shift is the vacuum step of a blank, which is the same stack with a layer of HfO₂, less this stack's. The blank's layer has as many cations as this one. What HSE06 adds to the blank is taken from a blank with eight. No cell was tested for whether bonds still join the silica to the hafnia.", "check_against_measurements": "At this dose the method failed its check. With La, Al and Y, mean shifts from the blank were 0.165 V off, where predicting no shift gives 0.166, though the three came out in the measured order. From the stack with no layer, which wasn't the check's zero, they were 0.05 V off. The measured values were interpolated or scaled from other doses, and the other elements and quantities are unchecked at this one. Measured with La alone, in other stacks: −55 mV for each 10¹⁴/cm² (Suarez-Segovia et al., IEEE Electron Device Letters), and −0.35 V from a cap of unknown dose (Sato et al., VLSI Symposium 2008).", "limits": "There is no silicon channel, gate metal or fixed charge, and the layer was put at the interface by hand. The potentials have no explicit long-range electrostatics. PET-MAD's energies favour large dipoles more than r²SCAN's do, so it probably exaggerates differences between layers. The slab's free faces can set its gap. The melt's height is fixed by an assumed volume for each oxide, which the added thickness mostly repeats.", "note": "This is one small glass. Its step scatters from glass to glass by 0.6 to 1.2 V, depending on the layer, so only the mean of many is a prediction. A state's shares are as the DFT code divides it among the atoms, and another division would give other shares.", "zero_of_the_shifts": "The blank only adds HfO₂ to HfO₂, which should shift nothing, yet its vacuum step lies 0.21 ± 0.05 V from that of the stack with no layer, for an unknown cause. So the zero of these shifts is unsure by about that much, and those from the blank were mostly more negative than the measured ones.", "threshold_shift_of_all_cells_V": {"mean": -0.358, "standard_error": 0.069, "cells": 128, "mean_from_the_stack_with_no_layer": -0.145}, "r2SCAN": {"vacuum_step_hafnia_less_silica_eV": -0.367, "slab_gap_eV": 4.056, "highest_filled_state_shares": {"O": 0.94, "Si": 0.0, "Hf": 0.03, "La": 0.03}, "lowest_empty_state_shares": {"O": 0.6, "Si": 0.32, "Hf": 0.05, "La": 0.03}, "threshold_shift_V": -0.592, "largest_force_left_eV_per_angstrom": 0.092, "dopants": {"La": {"effective_coordination_number": 4.77, "oxygen_bond_angstrom": 2.389, "share_of_its_oxygens_on_Si": 0.32, "share_of_its_oxygens_on_Hf": 0.91}}, "Si_O_Si_bridges": 40, "oxygens_on_one_Si": 15, "O_O_bonds": 0}, "structure_from_the_learned_potentials": {"cell_angstrom": [10.5, 10.5, 28.0], "elements": "O O O Si O O Si Si O O O O O O Si O O Si Si O O O Si O O Si Si Si Si O O O Si Si O O O O O O O O O Si O Si O O O O O O Si Si Si O Si O Si O Si O O Si O Si Si O O O O O O O Hf O O O Hf O O O Hf O O O O Hf Hf Hf O Hf Hf Hf O Hf Hf O Hf O Hf Hf O O O Hf Hf O O O O O Hf O O O Hf O O O Hf Hf O Hf O Hf Hf O O O O O O O O O Hf O O O O O O O La O La La O O O O O La", "tags": "0010101110110011100001100000111101010111100011001100110001111111000011002121222112111212221121211121112122122111121222122221211111122211222212121111111111", "positions_angstrom": [[1.993, 1.491, 8.802], [4.124, 2.274, 7.405], [4.092, 7.496, 11.93], [9.264, 4.665, 5.881], [8.929, 8.92, 10.06], [5.684, 2.677, 5.374], [4.783, 10.321, 9.392], [7.949, 7.434, 15.288], [7.922, 0.843, 10.137], [8.797, 4.752, 7.436], [4.931, 5.115, 11.132], [0.787, 5.713, 9.558], [2.145, 7.383, 7.865], [10.11, 0.345, 8.558], [5.374, 4.008, 10.044], [10.281, 6.89, 11.603], [3.832, 3.551, 9.531], [0.971, 0.713, 7.795], [4.201, 2.12, 5.8], [4.209, 0.537, 5.437], [8.827, 8.846, 5.891], [9.097, 7.91, 16.402], [8.704, 10.271, 9.183], [0.707, 1.694, 6.512], [6.186, 9.282, 5.87], [2.077, 8.446, 6.633], [9.853, 7.606, 6.2], [4.667, 9.713, 6.258], [4.386, 9.057, 11.862], [8.947, 6.815, 14.189], [7.008, 6.395, 16.148], [6.441, 4.543, 8.917], [0.854, 7.152, 8.83], [7.87, 2.336, 10.777], [7.365, 2.613, 7.505], [6.309, 2.878, 10.856], [4.688, 10.034, 7.847], [4.426, 1.149, 10.053], [2.316, 5.594, 11.624], [0.931, 8.358, 9.896], [5.387, 9.62, 13.021], [10.065, 7.369, 7.827], [2.804, 2.816, 5.226], [7.881, 3.848, 8.422], [5.162, 9.136, 10.363], [5.636, 9.322, 14.629], [1.689, 9.894, 7.237], [1.978, 3.761, 7.503], [8.725, 2.37, 12.166], [4.088, 5.592, 13.614], [3.549, 8.567, 5.957], [7.71, 10.076, 7.894], [0.057, 0.333, 16.402], [10.312, 2.854, 12.567], [2.926, 2.761, 8.372], [8.186, 3.61, 5.208], [1.425, 3.113, 6.118], [3.035, 9.926, 11.836], [10.216, 8.432, 11.0], [10.439, 9.536, 12.094], [3.854, 5.909, 12.073], [8.942, 0.263, 16.702], [5.709, 0.123, 15.685], [0.741, 5.61, 11.206], [9.304, 6.249, 5.464], [7.235, 2.443, 5.882], [7.643, 9.903, 6.283], [7.726, 0.898, 5.592], [8.647, 3.328, 9.729], [0.975, 1.765, 12.369], [0.268, 4.088, 5.548], [0.856, 7.983, 5.649], [8.278, 4.814, 22.74], [6.843, 8.978, 18.091], [1.733, 3.061, 22.364], [7.115, 8.686, 14.705], [8.275, 1.314, 22.735], [0.262, 10.062, 20.978], [9.648, 8.311, 21.265], [9.4, 1.412, 19.192], [1.781, 4.0, 17.665], [0.26, 3.063, 20.976], [0.174, 6.971, 15.269], [3.963, 8.848, 18.766], [4.091, 4.746, 19.16], [2.985, 10.069, 20.78], [1.833, 7.377, 16.488], [1.734, 10.062, 22.366], [1.734, 6.56, 22.359], [6.985, 6.562, 22.367], [2.887, 0.565, 14.161], [0.115, 2.904, 18.329], [4.4, 8.314, 21.262], [8.484, 9.986, 18.536], [3.028, 8.314, 22.732], [2.442, 10.377, 18.641], [5.753, 4.773, 16.575], [9.478, 8.375, 19.173], [6.981, 3.061, 22.364], [6.818, 1.078, 18.419], [3.364, 3.003, 18.571], [3.176, 6.854, 14.928], [0.585, 1.313, 22.792], [4.634, 2.97, 17.002], [3.028, 4.811, 22.73], [9.648, 1.312, 21.264], [7.634, 2.867, 18.783], [5.837, 8.316, 22.792], [5.51, 3.061, 20.974], [1.692, 1.729, 18.96], [6.758, 4.593, 18.307], [0.208, 10.317, 14.904], [1.426, 9.936, 13.378], [2.987, 6.564, 20.776], [3.456, 0.356, 16.992], [5.513, 6.564, 20.978], [4.395, 1.311, 21.264], [0.587, 4.815, 22.79], [8.769, 2.976, 17.214], [8.236, 10.062, 20.781], [6.983, 10.062, 22.364], [9.646, 4.812, 21.265], [8.278, 8.312, 22.738], [4.02, 1.704, 15.336], [0.587, 8.309, 22.79], [0.986, 3.9, 15.484], [5.33, 10.264, 17.851], [6.698, 3.653, 15.316], [10.073, 3.179, 14.157], [2.688, 3.121, 14.948], [4.046, 5.848, 16.482], [8.235, 6.562, 20.782], [0.262, 6.561, 20.97], [5.836, 4.812, 22.789], [4.263, 1.169, 19.18], [9.613, 4.496, 19.176], [4.399, 4.812, 21.26], [5.834, 1.311, 22.79], [2.981, 3.058, 20.777], [3.027, 1.314, 22.74], [1.693, 8.078, 13.995], [8.232, 3.066, 20.78], [1.459, 5.556, 14.495], [5.514, 10.063, 20.971], [3.456, 1.907, 12.199], [10.285, 5.376, 16.461], [7.98, 2.022, 15.08], [8.566, 6.399, 18.175], [0.776, 9.998, 17.601], [4.487, 8.338, 15.126], [0.1, 4.226, 11.723], [5.044, 2.061, 13.701], [0.489, 1.93, 16.494], [2.705, 6.479, 18.316]]}, "structure_after_r2SCAN": {"cell_angstrom": [10.5, 10.5, 28.0], "elements": "O O O Si O O Si Si O O O O O O Si O O Si Si O O O Si O O Si Si Si Si O O O Si Si O O O O O O O O O Si O Si O O O O O O Si Si Si O Si O Si O Si O O Si O Si Si O O O O O O O Hf O O O Hf O O O Hf O O O O Hf Hf Hf O Hf Hf Hf O Hf Hf O Hf O Hf Hf O O O Hf Hf O O O O O Hf O O O Hf O O O Hf Hf O Hf O Hf Hf O O O O O O O O O Hf O O O O O O O La O La La O O O O O La", "tags": "0010101110110011100001100000111101010111100011001100110001111111000011002121222112111212221121211121112122122111121222122221211111122211222212121111111111", "positions_angstrom": [[1.993, 1.491, 8.802], [4.124, 2.274, 7.405], [3.999, 7.477, 11.99], [9.264, 4.665, 5.881], [8.898, 8.882, 10.005], [5.684, 2.677, 5.374], [4.718, 10.305, 9.398], [7.712, 7.476, 15.261], [7.916, 0.823, 10.133], [8.797, 4.752, 7.436], [4.889, 5.09, 11.181], [0.762, 5.713, 9.552], [2.145, 7.383, 7.865], [10.11, 0.345, 8.558], [5.359, 4.017, 10.059], [10.235, 6.887, 11.588], [3.827, 3.56, 9.522], [0.971, 0.713, 7.795], [4.201, 2.12, 5.8], [4.209, 0.537, 5.437], [8.827, 8.846, 5.891], [8.847, 7.959, 16.38], [8.703, 10.261, 9.175], [0.707, 1.694, 6.512], [6.186, 9.282, 5.87], [2.077, 8.446, 6.633], [9.853, 7.606, 6.2], [4.667, 9.713, 6.258], [4.216, 9.049, 11.872], [8.71, 6.856, 14.162], [6.762, 6.444, 16.117], [6.445, 4.551, 8.937], [0.854, 7.152, 8.83], [7.841, 2.318, 10.754], [7.365, 2.613, 7.505], [6.288, 2.865, 10.838], [4.688, 10.034, 7.847], [4.396, 1.141, 10.059], [2.266, 5.558, 11.619], [0.909, 8.353, 9.901], [5.195, 9.698, 13.008], [10.065, 7.369, 7.827], [2.804, 2.816, 5.226], [7.881, 3.848, 8.422], [4.987, 9.094, 10.37], [5.407, 9.376, 14.62], [1.689, 9.894, 7.237], [1.978, 3.761, 7.503], [8.652, 2.372, 12.158], [3.943, 5.584, 13.667], [3.549, 8.567, 5.957], [7.71, 10.076, 7.894], [-0.213, 0.386, 16.391], [10.216, 2.873, 12.568], [2.926, 2.761, 8.372], [8.186, 3.61, 5.208], [1.425, 3.113, 6.118], [2.853, 9.896, 11.831], [10.166, 8.425, 10.977], [10.314, 9.564, 12.047], [3.79, 5.884, 12.111], [8.673, 0.305, 16.681], [5.458, 0.14, 15.713], [0.693, 5.604, 11.199], [9.304, 6.249, 5.464], [7.235, 2.443, 5.882], [7.643, 9.903, 6.283], [7.726, 0.898, 5.592], [8.644, 3.3, 9.715], [0.864, 1.772, 12.382], [0.268, 4.088, 5.548], [0.856, 7.983, 5.649], [7.936, 4.879, 22.756], [6.566, 9.031, 18.105], [1.391, 3.126, 22.38], [6.878, 8.723, 14.677], [7.933, 1.38, 22.752], [-0.08, 10.127, 20.995], [9.306, 8.376, 21.282], [9.096, 1.486, 19.199], [1.502, 4.057, 17.67], [-0.082, 3.128, 20.993], [-0.062, 7.005, 15.256], [3.672, 8.897, 18.808], [3.792, 4.803, 19.183], [2.643, 10.134, 20.797], [1.588, 7.421, 16.469], [1.392, 10.127, 22.383], [1.392, 6.626, 22.376], [6.643, 6.627, 22.384], [2.721, 0.6, 14.156], [-0.184, 2.968, 18.328], [4.058, 8.379, 21.279], [8.197, 10.066, 18.538], [2.686, 8.379, 22.749], [2.156, 10.452, 18.654], [5.506, 4.826, 16.54], [9.169, 8.452, 19.183], [6.639, 3.126, 22.381], [6.527, 1.144, 18.437], [3.073, 3.071, 18.58], [2.946, 6.892, 14.91], [0.243, 1.378, 22.809], [4.377, 3.034, 17.024], [2.686, 4.876, 22.747], [9.306, 1.377, 21.281], [7.346, 2.945, 18.79], [5.495, 8.381, 22.809], [5.168, 3.126, 20.991], [1.397, 1.792, 18.956], [6.475, 4.662, 18.281], [-0.006, 10.386, 14.891], [1.243, 9.987, 13.386], [2.645, 6.629, 20.793], [3.196, 0.402, 17.007], [5.171, 6.629, 20.994], [4.053, 1.376, 21.281], [0.245, 4.88, 22.806], [8.482, 3.03, 17.217], [7.894, 10.127, 20.798], [6.641, 10.127, 22.381], [9.304, 4.878, 21.282], [7.936, 8.377, 22.754], [3.81, 1.738, 15.372], [0.245, 8.374, 22.807], [0.795, 3.959, 15.51], [5.06, 10.318, 17.89], [6.46, 3.702, 15.31], [9.938, 3.231, 14.138], [2.478, 3.151, 14.986], [3.807, 5.921, 16.484], [7.893, 6.627, 20.798], [-0.08, 6.626, 20.987], [5.494, 4.877, 22.806], [3.949, 1.225, 19.193], [9.264, 4.53, 19.183], [4.057, 4.877, 21.277], [5.492, 1.376, 22.807], [2.639, 3.123, 20.794], [2.685, 1.379, 22.757], [1.469, 8.124, 13.988], [7.89, 3.131, 20.797], [1.242, 5.597, 14.477], [5.172, 10.128, 20.988], [3.362, 1.882, 12.206], [10.037, 5.422, 16.445], [7.821, 2.125, 15.064], [8.274, 6.474, 18.175], [0.5, 10.064, 17.599], [4.243, 8.385, 15.062], [0.026, 4.227, 11.702], [4.869, 2.086, 13.753], [0.188, 1.993, 16.49], [2.513, 6.595, 18.319]]}, "run_times": ["melt and quench of 2 cells with the learned potential PET-MAD, 64 runs (154 atoms): 1,943 to 4,357 s each on 4 vCPUs (AMD EPYC, Intel Xeon).", "r²SCAN relaxation, 128 runs (154 atoms): 103 to 865 s each on 16 vCPUs (AMD EPYC, Intel Xeon).", "HSE06 single point, 4 runs (154 atoms): 361 to 417 s each on 16 vCPUs (AMD EPYC)."]}